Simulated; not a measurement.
{"formula": "Y3Mn2Ni7", "space_group": "R-3m", "property": "orbital make-up of the electronic states", "method": {"name": "r²SCAN, with Löwdin's projections of the states", "program": "our DFT code", "known_error": "In our tests on 61 crystals, our DFT code and VASP agreed within 0.05 eV on a centre and 1 point on a share nine times in ten, but another choice of orbitals often changes a share by 10 to 60% of itself, and typically moves a centre by 0.1 eV, or by 0.3 for an early metal's d and 0.7 for a metal's p."}, "notes": ["Our DFT code projects the states on free atoms' orbitals, made orthogonal by Löwdin's method, and our own script averages over energy, so counts and shares are approximate.", "A shell's centre is the mean energy of the middle 80% of its filled states, over all its element's atoms, and its marks are the means around their 10% and 90% points. Its count includes its share of the bonds, so a formally empty shell has one too.", "Energies are from the Fermi level, and states are counted down to −12 eV, or −17 for Y 4d. A shell may have gaps between its marks, so its centre is a mean and needn't be a level. Weight in a distant band can pull a mark far out, and the centre too.", "Densities of states are of both spins, and are converged to about 5%, except beside narrow peaks and in dips. Those at the Fermi level are averaged over about 0.1 eV, so beside a steep edge they take in its tail.", "The rest of the states lies in shells that aren't named, such as most elements' outer s, or in no orbital, as between the atoms. Most metals' empty p shells aren't projected on, so their neighbours' counts and shares take in part of that weight.", "The d shell of Y is wide enough to take in part of the neighbours' states, so its weight in the filled states and at the Fermi level can be too high.", "The remaining notes are on the crystal's structure and ground state.", "r²SCAN can give a metal moments that are too large, or that the real one lacks, and can choose the wrong order."], "structure": {"cell": {"a": 5.076, "c": 24.044}, "sites": [["Y", "3a", 0, 0, 0], ["Y", "6c", 0, 0, 0.1391], ["Mn", "6c", 0, 0, 0.3327], ["Ni", "3b", 0, 0, 0.5], ["Ni", "18h", 0.1657, 0.8343, 0.4159]], "relaxed_in": "r²SCAN", "starting_structure": "a calculated one from the Alexandria database"}, "values": {"filled_shells": {"Y 4d": {"electrons_per_atom": 2.3, "centre_eV": -2.47, "lower_mark_eV": -4.6, "upper_mark_eV": -0.5}, "Mn 3d": {"electrons_per_atom": 5.7, "centre_eV": -2.78, "lower_mark_eV": -4.2, "upper_mark_eV": -1.0}, "Ni 3d": {"electrons_per_atom": 8.8, "centre_eV": -1.95, "lower_mark_eV": -3.3, "upper_mark_eV": -0.8}}, "states_at_the_fermi_level_per_eV_per_atom": 0.55, "mean_states_per_eV_per_atom_in_ranges_from_the_fermi_level": {"−1.5 to 0 eV": 1.49, "−0.3 to 0 eV": 0.7, "0 to 0.3 eV": 0.48, "0 to 1.5 eV": 0.69}, "shares_at_the_fermi_level_percent": {"Ni 3d": 43, "Y 4d": 21, "Mn 3d": 11, "the rest": 24}, "states_at_the_fermi_level_per_eV_per_atom_of_its_element": {"Y 4d": 0.46, "Mn 3d": 0.37, "Ni 3d": 0.41}}, "ground_state": {"method": "r²SCAN", "program": "our DFT code", "energy_above_hull_meV_per_atom": 0, "magnetic_order": "antiferromagnetic"}, "notes_on_the_results": {"notes": ["Within 1.5 eV of the Fermi level the density of states, per eV and atom and averaged over about 0.1 eV, is highest (2.51) at −1.25 eV. Within 1.5 eV of the Fermi level it is lowest (0.44) at +0.15 eV."]}, "run_times": {"this_property": ["Our DFT code, r²SCAN single point with density of states (24 atoms, 8×8×8 k-mesh, 15×15×15 k-mesh for the density of states, spin-polarised): 2.5 min on 16 vCPUs (AMD EPYC)."]}}